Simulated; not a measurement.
{"step": "the O vacancy + H₂ → 2 H on its cations", "site": "a vacancy of O", "place": "5.2 Å into the amorphous Al₂O₃ from interface 1, amorphous ZrO₂ under amorphous Al₂O₃", "stack": "amorphous ZrO₂ on amorphous Al₂O₃", "series": ["the reactions of one O vacancy (at O186, a vacancy of O) in a stack of amorphous ZrO₂ on amorphous Al₂O₃, by the reagent", "the step the O vacancy + H₂ → 2 H on its cations, at the O vacancy of amorphous Al₂O₃ in a stack of amorphous ZrO₂ on amorphous Al₂O₃, by its depth at interface 1, amorphous ZrO₂ under amorphous Al₂O₃"], "model": "The clean cell has 250 atoms and is 11.0 × 11.0 Å in the plane. It repeats 12 Å of amorphous ZrO₂ and 11 Å of amorphous Al₂O₃, with no vacuum. The periodic stack has 12 Å of amorphous ZrO₂ and 11 Å of amorphous Al₂O₃, with two abrupt interfaces and no hydrogen. Both glasses were melted and quenched together, with walls to keep their cations from mixing, on the learned potential NEP89, and then annealed on the learned potential PET-MAD, while a restraint kept the layers from polarising along the normal. This one was chosen from 8 that r²SCAN relaxed, by their energies, gaps, built-in fields and odd coordinations. It was made with Hf, of which Zr then replaced all. r²SCAN aged it by keeping whichever of 294 local disturbances lowered it, and relaxed its atoms and its period at a fixed area. The glass rearranged a little on that replacement, with atoms moving by up to 1.3 Å. It is one model of many possible local structures.", "method": "Plane-wave PAW DFT in our DFT code, with waves that fade out about a cutoff of 510 eV and end at 561, the one k-point (¼, ¼, ¼) and 0.01 eV of Gaussian smearing. A model of springs sketched routes for this step, with its possible partners and the sides from which they meet. PET-MAD and another learned potential followed those, and proposed 3 routes. The meta-GGA r²SCAN took a single point at each one's top, and relaxed the ends of the lowest 2, with all atoms free in a fixed lattice. It ran a climbing-image nudged elastic band of five inner images on 2 of them, and the one with about the lowest top is given, with a preference for the named bonds and for low ends. The screened hybrid HSE06 then relaxed that route's ends and band again. The values in the double range-separated hybrid HISS are single points on HSE06's structures. The values in r²SCAN+rVV10 and the GGA RPBE are single points on r²SCAN's structures. The periodic images of each stage's fitted dipole are removed by this study's own model of layered dielectrics. Every functional's start, top and end were solved with a search for lower electronic states. This is one step at one site of one model, and another mechanism can be lower. The energies have no vibrations, tunnelling or temperature.", "known_errors": "Against 10 measured activation energies of H₂'s reaction with dangling bonds and of the H's loss, with zero-point terms, HSE06 was 0.35 eV off on average (16% of their size). That missed our marks, but beat predicting no change between like cases. The others' mean misses were: HISS 0.36 eV (17%), r²SCAN 0.39 eV (18%). At the Si and Ge of a channel, its barriers counted from H₂ in the gas were on average 0.33 eV too low (21%), and its energies to free an H atom 0.48 eV too high (18%). Some of the measured barriers count from H₂ dissolved in the oxide, which could move that first error by 0.1 eV (6%) either way. Those are all in Si, SiGe, SiC or SiO₂, and no other material's, passivant's or step's energy was checked. In 162 cases drawn at random, a wider search from another seed found a top over 0.1 eV lower in r²SCAN for 11, by up to 1.05 eV (65% of its barrier). In 124 cases, VASP's r²SCAN barrier on the same structures differed by 0.01 eV on average (0.9%). A site alone was relaxed once from the clean stack's structure, with no search for lower forms. ", "conventions": "The reaction energy is the end's less the start's. Each is this route's own local minimum, with the reactants or the products side by side, and their lowest form can lie well under it. Atoms keep their numbers in the clean stack, but for added ones and the site's own H, which follow those, and z runs across the layers. Each near atom is given in one periodic image, so a bond may cross the cell's edge. An IAO charge is an atom's charge in our DFT code's intrinsic atomic orbitals.", "bonds_in_HSE06": {"broken": ["H251–H252"], "formed": ["Al149–H251", "Al157–H252", "Al164–H251"]}, "barrier_eV": {"HSE06": 0.55, "HISS": 0.57, "r²SCAN": 0.51, "r²SCAN+rVV10": 0.52, "RPBE": 0.61}, "reverse_barrier_eV": {"HSE06": 2.1, "HISS": 2.38, "r²SCAN": 2.07, "r²SCAN+rVV10": 2.04, "RPBE": 1.75}, "reaction_energy_eV": {"HSE06": -1.55, "HISS": -1.81, "r²SCAN": -1.56, "r²SCAN+rVV10": -1.52, "RPBE": -1.15}, "eV over the neutral site alone and H₂ in the gas": {"start": {"HSE06": 0.76, "HISS": 0.71, "r²SCAN": 0.71, "r²SCAN+rVV10": 0.6, "RPBE": 1.11}, "top": {"HSE06": 1.31, "HISS": 1.28, "r²SCAN": 1.22, "r²SCAN+rVV10": 1.13, "RPBE": 1.72}, "end": {"HSE06": -0.79, "HISS": -1.09, "r²SCAN": -0.84, "r²SCAN+rVV10": -0.91, "RPBE": -0.03}}, "agreement_of_the_functionals": {"spread_of_the_barrier": "0.10 eV, or 18% of HSE06's barrier", "all_give_the_reaction_energy_one_sign": true}, "paths": {"HSE06": {"distance_along_it_angstrom": [0.0, 0.86, 1.73, 2.42, 3.1, 3.67, 4.28], "uncorrected_energy_eV": [0.0, 0.15, 0.55, -0.54, -1.36, -1.51, -1.55], "lengths_angstrom": {"Al149–H251": [2.59, 2.44, 2.11, 1.82, 1.68, 1.65, 1.63], "Al157–H252": [2.21, 2.06, 1.74, 1.59, 1.57, 1.58, 1.59], "Al164–H251": [3.28, 2.84, 2.29, 1.79, 1.58, 1.54, 1.54], "H251–H252": [0.76, 0.77, 0.93, 1.58, 2.0, 2.05, 2.12]}}, "r²SCAN": {"distance_along_it_angstrom": [0.0, 0.58, 1.15, 1.67, 2.6, 3.36, 4.23], "uncorrected_energy_eV": [0.0, 0.05, 0.28, 0.51, -0.98, -1.47, -1.56], "lengths_angstrom": {"Al149–H251": [2.58, 2.51, 2.32, 2.11, 1.76, 1.67, 1.62], "Al157–H252": [2.22, 2.18, 1.96, 1.76, 1.58, 1.58, 1.59], "Al164–H251": [3.25, 2.98, 2.65, 2.31, 1.67, 1.56, 1.53], "H251–H252": [0.76, 0.76, 0.79, 0.94, 1.81, 2.04, 2.12]}}}, "hydrogen's_vibrations_in_r²SCAN": {"moving_atoms_with_all_others_held": ["H251", "H252"], "harmonic_modes_per_cm": {"start": [320, 536, 651, 784, 927, 4063], "top": ["704i", 457, 1123, 1179, 1563, 1936], "end": [517, 676, 794, 956, 1855, 2559], "H₂ in the gas": [4437]}, "zero_point_energy_to_add_eV": {"barrier": {"H": -0.063, "D": -0.045}, "top_over_H₂_in_the_gas": {"H": 0.11, "D": 0.08}, "reverse_barrier": {"H": -0.068, "D": -0.048}, "reaction_energy": {"H": 0.005, "D": 0.003}}}, "rates": {"about": "Estimates as (kT/h) exp(−barrier/kT), with any zero-point term above, and with no entropy or tunnelling. They are for atoms that already lie as at that end, so the supply of a reactant isn't in them. A barrier under 0.15 eV has none, nor has a path with no top between its ends, or an end that is held or that lies over a dip. The isotope ratio is from the harmonic partition functions of the modes above. An error of 0.1 eV is a factor of 18 at 125 °C, and of 6 at 400 °C.", "forward at 125 °C": {"log10_per_second": {"HSE06": 6.8, "HISS": 6.5, "r²SCAN": 7.3, "r²SCAN+rVV10": 7.1, "RPBE": 6.0}, "spread_in_decades": 1.3, "rate_over_that_with_D_for_every_moving_H": 2.4}, "forward at 400 °C": {"log10_per_second": {"HSE06": 9.5, "HISS": 9.4, "r²SCAN": 9.8, "r²SCAN+rVV10": 9.7, "RPBE": 9.1}, "spread_in_decades": 0.7, "rate_over_that_with_D_for_every_moving_H": 2.1}, "reverse at 125 °C": {"log10_per_second": {"HSE06": -12.8, "HISS": -16.3, "r²SCAN": -12.4, "r²SCAN+rVV10": -12.0, "RPBE": -8.4}, "spread_in_decades": 7.9, "rate_over_that_with_D_for_every_moving_H": 2.1}, "reverse at 400 °C": {"log10_per_second": {"HSE06": -2.1, "HISS": -4.2, "r²SCAN": -1.8, "r²SCAN+rVV10": -1.6, "RPBE": 0.6}, "spread_in_decades": 4.8, "rate_over_that_with_D_for_every_moving_H": 1.7}}, "electrons_in_HSE06": {"gap of amorphous ZrO₂, eV": 5.06, "start": {"iao_charges": {"H251": 0.0, "H252": 0.09, "Al164": 0.98, "Al157": 1.09, "Al149": 1.1}, "localised orbitals over the valence edge of amorphous ZrO₂": [{"eV": 1.44, "spin": "both", "filling": 1.0, "largest_shares": {"Al164": 0.24, "Al157": 0.16, "Al149": 0.13, "O224": 0.1}}]}, "top": {"iao_charges": {"H251": 0.05, "H252": -0.07, "Al164": 0.95, "Al157": 1.29, "Al149": 1.03}, "localised orbitals over the valence edge of amorphous ZrO₂": [{"eV": 1.96, "spin": "both", "filling": 1.0, "largest_shares": {"Al164": 0.21, "H251": 0.16, "H252": 0.14, "Al149": 0.14}}]}, "end": {"iao_charges": {"H251": -0.29, "H252": -0.24, "Al164": 1.29, "Al157": 1.21, "Al149": 1.25}}}, "ends_in_HSE06": {"start": [{"atom": "H251", "bonds_angstrom": {"H252": 0.758}}, {"atom": "H252", "bonds_angstrom": {"H251": 0.758}}, {"atom": "Al164", "bonds_angstrom": {"O185": 1.743, "O182": 1.773, "O80": 1.807}, "bond_angles_degrees": [92.9, 103.7, 109.7]}, {"atom": "Al157", "bonds_angstrom": {"O73": 1.787, "O243": 1.811, "O69": 1.829}, "bond_angles_degrees": [84.2, 105.3, 111.7]}, {"atom": "Al149", "bonds_angstrom": {"O223": 1.78, "O224": 1.803, "O188": 1.842, "O119": 2.274}, "bond_angles_degrees": [86.1, 91.5, 92.4, 99.2, 118.5, 167.8]}], "end": [{"atom": "H251", "bonds_angstrom": {"Al164": 1.537, "Al149": 1.634}, "bond_angles_degrees": [165.0]}, {"atom": "H252", "bonds_angstrom": {"Al157": 1.595}}, {"atom": "Al164", "bonds_angstrom": {"H251": 1.537, "O182": 1.709, "O185": 1.71, "O80": 1.756}, "bond_angles_degrees": [96.9, 98.3, 113.8, 114.9, 115.2, 115.3]}, {"atom": "Al157", "bonds_angstrom": {"H252": 1.595, "O243": 1.752, "O73": 1.763, "O69": 1.842}, "bond_angles_degrees": [86.7, 111.3, 111.7, 111.8, 113.0, 119.5]}, {"atom": "Al149", "bonds_angstrom": {"H251": 1.634, "O223": 1.781, "O224": 1.823, "O188": 1.83, "O119": 2.226}}]}, "near_atoms_in_HSE06_angstrom": {"start": {"H252": [-0.16, -0.28, -0.8], "H251": [0.25, -0.19, -0.17], "Al157": [-1.42, -0.02, 1.0], "O243": [-1.77, 1.21, -0.28], "O100": [2.14, -0.34, -1.69], "O218": [1.53, 2.24, 0.22], "O188": [0.5, -2.69, -0.44], "Al149": [0.78, -2.23, 1.32], "Al172": [2.1, 1.5, -1.32], "O201": [-0.35, -1.04, -2.7], "Al123": [1.31, -1.96, -1.91], "O73": [-2.52, -1.39, 0.67], "Al127": [-1.21, 2.2, -1.65], "O81": [0.61, 1.96, -2.31], "O69": [-2.19, 1.21, 2.12], "Al164": [0.55, 0.04, 3.09], "O119": [2.76, -1.12, 1.1], "O185": [1.4, 1.5, 2.65], "O224": [-0.8, -2.92, 1.84], "Al130": [-3.2, 1.92, 0.83], "O80": [-0.87, 0.46, 4.13], "O206": [-4.31, 0.68, 0.13], "Al166": [-1.84, 1.86, 3.73], "O223": [1.67, -3.36, 2.37], "Al133": [-4.31, -1.17, 0.38], "O182": [1.48, -0.6, 4.45], "Al139": [1.12, 2.95, 3.72], "O217": [-0.43, -2.29, 4.48], "Al136": [-1.54, -0.97, 4.9], "O174": [2.2, 2.11, 5.02], "Al150": [1.15, -2.2, 5.3], "Al135": [2.4, 0.36, 5.65]}, "top, those over 0.1 Å from the start": {"H252": [0.0, 0.0, 0.0], "H251": [0.2, -0.29, 0.86], "Al157": [-1.58, 0.05, 0.73], "O243": [-1.97, 1.25, -0.48], "O100": [2.05, -0.32, -1.61], "Al149": [0.74, -2.25, 1.42], "O69": [-2.12, 1.23, 1.98], "Al164": [0.64, -0.05, 3.09], "O80": [-0.87, 0.38, 4.02]}, "end, those over 0.1 Å from the start": {"H252": [0.0, -0.4, 0.68], "H251": [0.79, -1.16, 2.5], "Al157": [-1.54, 0.0, 0.73], "O243": [-1.94, 1.21, -0.48], "O100": [2.04, -0.33, -1.64], "O73": [-2.62, -1.39, 0.62], "O69": [-2.13, 1.22, 1.98], "Al164": [0.68, 0.11, 3.36], "O224": [-0.82, -2.81, 1.83], "O80": [-0.91, 0.42, 4.04], "Al166": [-1.84, 1.86, 3.62], "O223": [1.68, -3.44, 2.27], "O182": [1.44, -0.51, 4.75], "Al150": [1.16, -2.19, 5.4], "Al135": [2.46, 0.42, 5.81]}}, "other_routes_in_r²SCAN": ["It came to the given one's energies again."], "run_times": ["r²SCAN relaxation in our DFT code (250 atoms): 46 s on 16 vCPUs (AMD EPYC).", "r²SCAN single point with a search for lower states in our DFT code, 5 runs (249 to 251 atoms): 138 to 591 s each on 16 vCPUs (AMD EPYC, Intel Xeon).", "sketches of the reaction's routes from a model of springs: 5 s on 2 vCPUs (AMD EPYC).", "searches for saddles and their ends with a learned potential, and not DFT (251 atoms): 27 s on one shared H100.", "r²SCAN single point in our DFT code, 3 runs (251 atoms): 64 to 176 s each on 16 vCPUs (AMD EPYC, Intel Xeon).", "r²SCAN relaxation of a reaction's end in our DFT code, 5 runs (249 to 251 atoms): 94 to 292 s each on 16 vCPUs (AMD EPYC, AMD EPYC 9755, Intel Xeon).", "search of the reaction's routes with the learned potential PET-MAD (251 atoms): 927 s on 16 vCPUs (Intel Xeon).", "r²SCAN elastic band in our DFT code, 2 runs (251 atoms): 706 to 1,157 s each on 16 vCPUs (AMD EPYC, Intel Xeon).", "HSE06 relaxation in our DFT code (250 atoms): 357 s on 16 vCPUs (AMD EPYC).", "HSE06 single point with a search for lower states in our DFT code (250 atoms): 613 s on 32 vCPUs (AMD EPYC).", "HSE06 relaxation of a reaction's end in our DFT code, 2 runs (249 to 251 atoms): 17 s each on one H100.", "HSE06 relaxation of a reaction's end in our DFT code (251 atoms): 438 s on 16 vCPUs (Intel Xeon).", "HSE06 elastic band in our DFT code (251 atoms): 3,338 s on 32 vCPUs (Intel Xeon).", "HSE06 single point with a search for lower states in our DFT code, 4 runs (249 to 251 atoms): 38 to 40 s each on one H100.", "HISS single point with a search for lower states in our DFT code, 4 runs (249 to 251 atoms): 56 to 70 s each on one H100.", "HISS single point with a search for lower states in our DFT code (250 atoms): 638 s on 32 vCPUs (AMD EPYC).", "RPBE single point with a search for lower states in our DFT code, 5 runs (249 to 251 atoms): 74 to 417 s each on 16 vCPUs (AMD EPYC, Intel Xeon).", "r²SCAN+rVV10 single point with a search for lower states in our DFT code, 5 runs (249 to 251 atoms): 184 to 1,324 s each on 16 vCPUs (AMD EPYC, Intel Xeon).", "r²SCAN displacements of hydrogen in our DFT code, 3 runs (251 atoms): 665 to 841 s each on 16 vCPUs (Intel Xeon)."]}